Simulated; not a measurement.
{"formula": "LiTaO3", "space_group": "R3c", "property": "an insulator's gap by GW with its levels iterated, and r²SCAN's screening held", "method": {"name": "evGW₀, starting from the crystal as relaxed in r²SCAN", "program": "VASP 6.6.1; our DFT code", "as_run": ["evGW₀, by VASP on top of our DFT code's G₀W₀, on the structure that r²SCAN relaxed in our DFT code, without spin–orbit coupling or phonons. The levels in G are iterated, while the orbitals and the screening stay r²SCAN's."], "by_quantity": ["band gap, least direct gap: evGW₀"], "in_general": "The quasiparticle levels are put back into the Green's function until they reproduce themselves, while the orbitals and the screening stay r²SCAN's. That suits s and p semiconductors, and fails where r²SCAN's bands are poor. Spin–orbit coupling and phonons are left out. On nine simple solids it missed measured gaps, with phonons' effect removed, by 0.1 eV on average and 0.4 at worst. Our DFT code calculates the first step and VASP the further cycles. Our own scripts extrapolate the first step in plane waves and k-points, add the cycles' change, and interpolate onto denser bands."}, "notes": ["evGW₀, by VASP on top of our DFT code's G₀W₀, on the structure that r²SCAN relaxed in our DFT code, without spin–orbit coupling or phonons. The levels in G are iterated, while the orbitals and the screening stay r²SCAN's.", "Spin–orbit coupling on Ta can narrow the gap by tenths of an eV or more where its p or d states form a band edge, above all a degenerate one."], "structure": {"cell": {"a": 5.137, "c": 13.801}, "sites": [["Li", "6a", 0, 0, 0], ["Ta", "6a", 0, 0, 0.2169], ["O", "18b", 0.0472, 0.3437, 0.2857]], "relaxed_in": "r²SCAN", "starting_structure": "a measured one from the Crystallography Open Database"}, "values": {"band_gap_by_evGW₀_in_eV": 6.18, "least_direct_gap_by_evGW₀_in_eV": 6.21}, "notes_on_the_results": {"notes": ["Band gap by evGW₀: 6.18 eV, indirect, from a point near k = (0.01, 0.03, 0.47) to Γ. At their nearest, the two edges' k-points lie 0.22 Å⁻¹ apart. The least direct gap is 6.21 eV, at Γ. Here k is in the reciprocal axes of the conventional cell.", "Between the two edge states r²SCAN gives a gap of 4.36 eV, one step of GW from it gives 5.89 and evGW₀ gives 6.18.", "One step keeps only the share Z of the correction, 0.76 at the top and 0.81 at the bottom, and iterating the levels restores part of the rest.", "Convergence: the first step is our DFT code's, extrapolated in its k-mesh and basis, with a remainder that is fitted to higher cutoffs in small cells. What the cycles add to it is VASP's, on 27 k-points with the screening cut off at 100 eV. The numerical error is about ±0.09 eV, its largest part from the first step's extrapolations."], "on_the_method": {"caveats": ["The numerical error is about ±0.09 eV, its largest part from the first step's extrapolations."], "uncertainty_of_the_calculation": {"band gap": "0.09 eV"}}}, "run_times": {"this_calculation": ["Our DFT code, G₀W₀@r²SCAN quasiparticle energies with their ground state, 5 runs (10 atoms): from 8 s (4 k-points, 273 bands, 100 eV screening cutoff) to 5.4 min (4×4×4 k-mesh, 273 bands, 100 eV screening cutoff) on 4 vCPUs, summing to 8.3 min.", "Our DFT code, G₀W₀@r²SCAN quasiparticle energies with their ground state (10 atoms, 4 k-points, 1,958 bands, 400 eV screening cutoff): 4.5 min on 16 vCPUs (AMD EPYC).", "Our DFT code, r²SCAN single point with band energies (10 atoms, 108 k-points, bands at 5 k-points): 4 s on 4 vCPUs (AMD EPYC)."]}}